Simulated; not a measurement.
{"formula": "CaCuIn2", "space_group": "Cmcm", "property": "barrier to an atom's migration", "of": {"atom": "Ca", "mechanism": "vacancy", "path": "the easiest"}, "method": {"name": "r²SCAN in a supercell, on paths from nudged elastic bands in the learned potential PET-MAD", "program": "The DFT code, with UPET 0.3.1 and ASE 3.30 for the paths", "known_error": "For vacancies in eight pure metals in our tests, plain r²SCAN missed measured barriers by 0.12 eV on average."}, "notes": ["The barrier is the least energy, above the lowest form of one isolated vacancy, at which the hops that were found join into an endless path. The energy to make the vacancy, its binding to other defects, and zero-point motion are left out.", "The supercell has 48 atoms and repeats every 10.7 Å, with the crystal's lattice held. The vacancy is neutral, since the crystal is a metal.", "The potential's own figures, the neighbours at the saddle and the size corrections come from structures that the learned potential PET-MAD relaxed and DFT didn't. The potential was trained on r²SCAN.", "For the vacancy and the saddle, DFT's energy is that of a structure which the potential relaxed and DFT didn't, since DFT's forces on it were already small. Only hops between Ca's own sites were tried, though in an alloy a path through another element's may be lower.", "Each energy has its own size correction, for the strain between the defect and its periodic copies, which the potential finds in a cell of 288 atoms.", "The search follows a limited number of forms and hops, and can miss a lower path.", "Fixed settings of the search for hops, unless a run says otherwise: BFGS relaxes the defect's forms to 0.015 eV/Å or for 150 steps, whichever comes first. Each hop is first relaxed halfway along, in up to 5 of the roomiest ways past the atoms in between. Only hops that may bear on a barrier, and a few more, get a band, by one of those ways. Another way gets one only if its middle lies below that band's top, so a lower way can be missed. A band starts with 5 to 9 images between its ends, and has springs of 1 eV/Å² and the improved tangent. FIRE moves it to 0.3 eV/Å or for 25 steps, and then, with its top image climbing and looser limits for the others, to 0.04 eV/Å or for 80 steps. A band that passes a resting place is split there. A top image that hasn't settled is then moved on its own, by BFGS. A hop is given up if its ends relax to other places, if over 0.12 eV/Å is left on its top image, or if an atom jumps over 2.2 Å between images. In a larger cell BFGS relaxes each form and saddle to 0.01 eV/Å or for 110 steps, with a saddle kept from moving along its unstable mode, or along its band if none is found. It counts as lost there if its fastest atom's distance to one of its 4 nearest neighbours changes by over 0.3 Å. Any band still running 120 minutes into the search is stopped, and so is any relaxation at 180 minutes.", "Fixed settings of the denser bands in PET-MAD: up to 12 hops that still have no saddle, and may decide the easiest path or the barrier that was asked for, get such bands from two starts, and keep the lower. Those have 7 to 35 images between their ends, whatever number the run has set, and springs of 5 eV/Å². FIRE moves them whole for up to 250 steps, and only then do their top images climb, by BFGS. They are given up 220 minutes into the search, and in this potential the search's other two limits on time are 180 minutes longer than usual.", "Fixed settings of DFT's correction of a hop: it takes up to 10 quasi-Newton steps, which start from the potential's force constants and move no atom over 0.2 Å. They end once the next is predicted to change the energy by under 0.02 eV, or 0.06 after the last that is allowed, and that change is added. A saddle whose first forces reach 0.15 eV/Å (rms) is also tested by a step off it, if any step is left."], "structure": {"cell": {"a": 4.432, "b": 10.74, "c": 7.431}, "sites": [["Ca", "4c", 0, 0.067, 0.25], ["Cu", "4c", 0, 0.7846, 0.25], ["In", "8f", 0, 0.3557, 0.0516]], "relaxed_in": "r²SCAN", "starting_structure": "a measured one from the Crystallography Open Database"}, "values": {"barrier_eV": 1.23, "path_crosses_the_crystal": "along c", "hops_calculated_in_DFT": [{"between": "two Ca sites", "length_Å": 3.98, "direction": "in the bc plane", "saddle_above_the_lowest_form_eV": 1.23}], "neighbours_of_the_moving_atom": {"at_the_limiting_saddle": "2 Cu at 2.99 Å and 4 In at 3.01 Å", "nearest_other_atom_there": "In at 3.77 Å", "nearest_Cu_there_had_they_not_moved": "2.97 Å", "nearest_Cu_when_it_is_on_its_lattice_site": "3 at 3.03 to 3.22 Å"}, "size_correction_in_the_barrier_eV": 0.03, "by_the_learned_potential_alone": {"barrier_eV": 1.38, "energies_along_the_limiting_hop_without_size_correction_eV": [0.0, 0.23, 0.73, 1.21, 1.34, 1.18, 0.72, 0.22, 0.0], "limiting_hop_bows_by_Å": 0.0}}, "ground_state": {"method": "r²SCAN", "program": "dft", "energy_above_hull_meV_per_atom": 39, "magnetic_order": "none"}, "notes_on_the_results": {"notes": ["On the potential's vacancy and saddle, r²SCAN found forces of 0.03 eV/Å (rms), for which the change from relaxing, under 0.02 eV, was only estimated.", "Of 5 candidate hops, the potential has a finished band for 4. The search dropped 1 of the 5 beforehand, for lying over about 5 eV halfway or for sliding to another resting place. With no correction for the cell's size, it has the limiting hop's top at 1.34 eV. The lowest hops that this calculation left to the potential are one of 4.43 Å along a, with its top at 2.52 eV; one of 5.81 Å along ⟨110⟩, at 3.26 eV; one of 5.85 Å, at 4.67 eV.", "By the potential alone, on structures that it relaxed and with its size corrections, joining hops into one network in the ac plane takes 1.2 eV more than its own easiest path.", "Joining hops into one network in all three directions takes 3.28 eV without a size correction, by a calculation that rests partly on structures which only the potential relaxed. The search tries no hop longer than 6.3 Å, and the 3.28 eV hop is nearly that long, so it may have missed a lower path.", "In the supercell the potential has 1.34 eV for the saddle that limits its own easiest path, and on the same structures, with no atom moved, a second potential, PET-OMat, has 1.26 eV."]}, "run_times": {"this_property": ["The learned potential PET-MAD, relaxations and nudged elastic bands for a vacancy's hops, then single points of the smaller cell in PET-OMat (47 atoms, at least 4 paths, minima and saddles relaxed again with 287 atoms): 16 min on 16 vCPUs (AMD EPYC).", "The learned potential PET-MAD, finite-difference Hessian to precondition DFT's steps, 2 runs (47 atoms): 42 s each on 4 vCPUs (AMD EPYC).", "r²SCAN single point, 2 runs (47 atoms, 72 k-points): 58 to 76 s each on 16 vCPUs (AMD EPYC).", "Together these used 4.9 vCPU-hours."]}}